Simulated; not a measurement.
{"material": "A monolayer of SiTe, of SnS's type", "series": ["A monolayer of SiTe: the biaxial strain changes", "A monolayer of SiTe: the strain along x (with y held) changes", "A monolayer of SiTe: the strain along y (with x held) changes", "Monolayers of SnS's type, with X and Te: the element X changes", "Monolayers of SnS's type, with Si and X: the element X changes", "Monolayers of SnS's type, with Si and Te above, X and Te below: the element X changes", "Monolayers of SnS's type, with Si and X above, Si and Te below: the element X changes"], "method": "Plane-wave PAW DFT in VASP, with static nuclei and a dipole correction, for a free-standing layer. It's relaxed in r²SCAN+rVV10 at 500 eV and 10×10 k-points, and everything is relaxed again in each of r²SCAN, PBEsol and LDA. In r²SCAN+rVV10, r²SCAN, PBEsol and LDA, in which some of its forms have small gaps, the energies of its path and forms are instead from single points on those structures, with 20×20 k-points. The search's forms have no such points. The polar form's lattice is relaxed. HSE06 gives single points on the r²SCAN+rVV10 structures, at 350 eV and 8×8 k-points. Levels are generalised Kohn–Sham ones, on the mesh and the lines of symmetry, or for HSE06 on its mesh and at the main method's edges and valleys. Spin–orbit coupling is left out unless it's named, and starts with spin were tried in r²SCAN+rVV10. The layer's type of structure is assumed, and it may never have been made in that form. The polar form is tested by shaking it and relaxing it again without symmetry, in one cell. A reversal is the same in every cell, on the polar form's lattice. Its path is a climbing-image elastic band without symmetry, by way of the lowest of several forms that lie midway between the polarities. Any other of those that lies under that band's top gets a band too, and the lowest top, to within 1%, is the barrier. It's tested for a lower way beside it, by its curvatures or, if it's a midway form, by a shake. HSE06's barrier is only the highest of its energies at the summits and wells of r²SCAN+rVV10's path, and not its own saddle's. Real layers switch by nuclei and moving walls, so the barrier gives no coercive field or Curie temperature. The FFT grids are set by hand, so that compared runs share them, and VASP warns wherever one is under its accurate size.", "definitions": "The layer has two puckered planes, in a rectangular cell of 4 atoms. Its polar shift is the metals' along x (armchair), against the chalcogens that they face across the layer. The polarisation is the dipole per area, from Berry phases on the straight way from no shift, and the effective charge is a metal's share of that dipole over the shift. The barrier is the top of the path over the polar form, with that form's lattice held. A free lattice could instead turn its polar axis by way of the form with the shift along the diagonal, which lies far lower.", "known_errors": ["Against measurements, r²SCAN+rVV10's mean absolute error, as a share of their mean, is 0.4% for lattice constants (16 values; 8% in changes between like cases, with 15 of 16 the right way; mark met); 21% for polar displacements in the types of NbOI₂ and CuInP₂S₆ (8 values, mostly too low; 33% in changes between like cases, with 5 of 5 the right way; mark missed); 5% for the metals' pairing in NbOI₂'s type (3 values, mostly too high; 16% in changes between like cases, with 3 of 3 the right way; mark met); and it's right on whether one cell is polar, antipolar or centred for 17 of 17 compounds (mark met). The marks are our own, and were set beforehand. Nearly all those measurements are of bulk crystals, and some at room temperature. They don't include the lattices of SnS, SnSe, GeS or GeSe, on which the methods differ far more.", "Polarisations and barriers weren't checked against measurements. In an early sample of these monolayers, r²SCAN+rVV10's barriers differ from the RPA's by 4.6% (4 cases, mostly above, and 8% at worst). A barrier depends steeply on the lattice. Repeats with other shakes and four times the search found no lower form, and moved the relaxed barriers by up to 0.2 meV a cell in SnS, GeSe and In₂Se₃, and 2.5 meV (0.9%) in CuInP₂S₆.", "In an early sample, Quantum ESPRESSO differs from VASP by 0.1% (2 cases, mostly below, and 0.8% at worst) in the polarisation, and 3.0% (2 cases, and 47% at worst) in the barrier. Each such percentage is the sum of the differences' sizes over the sum of the values'. A later case can differ by more than the sample's worst.", "Band edges and gaps weren't checked against measurements. These methods' gaps, HSE06's included, are usually under a free layer's quasiparticle gap."], "doubts": ["Some of these results are doubtful; see the notes after them."], "verdict": {"r²SCAN+rVV10": "The polar form is a local minimum.", "r²SCAN": "The polar form is a local minimum.", "PBEsol": "The polar form is a local minimum.", "methods_agree_on_whether_it_has_a_stable_polar_form": "yes", "lower_forms": "Another form, listed below or met on the path of reversal, lies under it by at least 601 meV a cell in r²SCAN+rVV10, 605 meV a cell in r²SCAN, 471 meV a cell in PBEsol and 445 meV a cell in LDA."}, "form_relaxed_from_a_polar_start": {"r²SCAN+rVV10": {"lattice_A": [4.324, 4.071], "thickness_A": 2.87, "polar_shift_A": 0.353}, "r²SCAN": {"lattice_A": [4.39, 4.073], "thickness_A": 2.84, "polar_shift_A": 0.389}, "PBEsol": {"lattice_A": [4.154, 4.066], "thickness_A": 2.92, "polar_shift_A": 0.225}, "r²SCAN+rVV10_bonds_A": ["Si: 1 Te at 2.63, 2 Te at 2.74, 2 Te at 3.25"], "gap_eV": {"r²SCAN+rVV10": 0.399, "r²SCAN": 0.476, "PBEsol": 0.185, "PBEsol with spin–orbit coupling": 0.155, "HSE06": 0.633}, "valence_and_conduction_edges_against_the_vacuum_above_eV": {"r²SCAN+rVV10": [-3.721, -3.322], "r²SCAN": [-3.797, -3.321], "PBEsol": [-3.579, -3.395], "PBEsol with spin–orbit coupling": [-3.573, -3.417], "HSE06": [-3.833, -3.2]}, "their_places": {"r²SCAN+rVV10": ["0.74 of the way from Γ to X", "0.80 of the way from Γ to Y"], "PBEsol with spin–orbit coupling": ["0.74 of the way from Γ to X", "0.85 of the way from Γ to Y"], "HSE06": ["0.74 of the way from Γ to X", "0.75 of the way from Γ to X"]}}, "other_forms'_energies_on_that_lattice_meV_per_cell": {"with no polar shift": {"r²SCAN+rVV10": 144.65, "r²SCAN": 192.71, "PBEsol": 28.34, "HSE06": 197.15}, "with the shift turned along y": {"r²SCAN+rVV10": 105.62, "r²SCAN": 150.44}, "with the cell's two metals shifted opposite ways": {"r²SCAN+rVV10": "relaxes to no shift", "r²SCAN": "relaxes to no shift", "PBEsol": "relaxes to no shift"}, "relaxed from a start with the two planes slid opposite ways, and the metals close together between the chalcogens": {"r²SCAN+rVV10": -600.66, "r²SCAN": -605.32, "PBEsol": -471.26}}, "other_forms'_energies_on_their_own_lattices_meV_per_cell": {"with no polar shift": {"r²SCAN+rVV10": 87.0, "r²SCAN": 103.58, "PBEsol": 21.08}, "with the shift along the diagonal": {"r²SCAN+rVV10": 33.85, "r²SCAN": 42.35, "PBEsol": 6.48}}, "reversal_with_the_lattice_held": {"methods_agree_that_the_top_is_above_the_polar_form": "yes", "route": {"r²SCAN+rVV10": "By the form with the shift turned along y, which is its top to within 0.5 meV.", "r²SCAN": "By the form with the shift turned along y, which is its top to within 0.5 meV.", "PBEsol": "By the form with the shift turned along y, which is its top to within 0.5 meV."}, "r²SCAN+rVV10_path": {"note": "The second half is the first one's image.", "distance_over_all_atoms_A": [0.0, 0.08, 0.17, 0.26, 0.36, 0.46], "energy_meV_per_cell": [0.0, 12.4, 45.8, 79.0, 99.7, 105.6], "polar_shift_A": [0.35, 0.31, 0.25, 0.18, 0.1, 0.0], "bonds_at_the_top_A": ["Si: 1 Te at 2.61, 2 Te at 2.81, 2 Te at 3.17"], "largest_force_left_at_the_top_eV_per_A": 0.002}}, "other_forms_in_larger_cells": {"search": "The learned potential PET-MAD relaxed 96 shaken starts in cells of 1×1, 2×1, 1×2, 3×1 and 2×2, on the polar form's lattice. r²SCAN+rVV10 then roughly relaxed its lowest other forms, which can lead back to one that is listed above.", "r²SCAN+rVV10": [{"cell": "3×1", "energy_over_the_polar_form_meV_per_cell": -58.0, "space_group_within_0.1_A": "P1", "size_of_its_step_V": 0.18, "thickness_A": 4.56}, {"cell": "2×2", "energy_over_the_polar_form_meV_per_cell": 0.0, "space_group_within_0.1_A": "Pmn2_1", "size_of_its_step_V": 0.0, "thickness_A": 2.86}]}, "r²SCAN+rVV10_structure_relaxed_from_a_polar_start": {"cell_A": [[4.3243, 0.0, 0.0], [0.0, 4.0714, 0.0], [0.0, 0.0, 17.0]], "fractional_positions": {"Si": "0.0863 0.0000 0.5689; 0.5863 0.5000 0.4311", "Te": "0.5046 0.5000 0.5843; 0.0046 0.0000 0.4157"}}, "notes_on_the_results": {"doubts": ["In r²SCAN+rVV10, r²SCAN, PBEsol and LDA the Berry phase can't be followed from no shift, as when the gap closes on the way. A polarisation is then given only if its last points are smooth, on the smallest branch that points the way in which it grows.", "In r²SCAN+rVV10, r²SCAN, PBEsol and LDA the gap closes with no polar shift or at the top, so those energies depend more on the k-mesh.", "In r²SCAN+rVV10, r²SCAN, PBEsol and LDA the form with slid planes has little or no gap, so its energy depends more on the k-mesh."]}, "run_times": ["r²SCAN+rVV10 relaxation in VASP, 8 runs (4 atoms): 148 to 838 s each on 8 vCPUs (AMD EPYC, Intel Xeon).", "r²SCAN+rVV10 single point and bands in VASP (4 atoms): 102 s on 16 vCPUs (AMD EPYC).", "r²SCAN+rVV10 relaxation in VASP, 3 runs (4 to 12 atoms): 292 to 1,106 s each on 16 vCPUs (AMD EPYC).", "r²SCAN+rVV10 elastic band in VASP (4 atoms): 389 s on 32 vCPUs (AMD EPYC).", "r²SCAN+rVV10 Berry phases in VASP (4 atoms): 372 s on 16 vCPUs (Intel Xeon).", "r²SCAN+rVV10 single points in VASP, 9 runs (4 to 16 atoms): 60 to 307 s each on 16 vCPUs (AMD EPYC, Intel Xeon).", "r²SCAN+rVV10 single points in VASP, 5 runs (4 atoms): 70 to 92 s each on 32 vCPUs (AMD EPYC, Intel Xeon).", "r²SCAN relaxation in VASP, 7 runs (4 atoms): 122 to 912 s each on 8 vCPUs (AMD EPYC, Intel Xeon).", "r²SCAN single point and bands in VASP (4 atoms): 80 s on 16 vCPUs (Intel Xeon).", "r²SCAN relaxation in VASP, 2 runs (4 atoms): 295 to 378 s each on 16 vCPUs (AMD EPYC).", "r²SCAN elastic band in VASP (4 atoms): 422 s on 32 vCPUs (AMD EPYC).", "r²SCAN Berry phases in VASP (4 atoms): 259 s on 16 vCPUs (AMD EPYC).", "r²SCAN single points in VASP, 7 runs (4 atoms): 49 to 324 s each on 16 vCPUs (AMD EPYC, Intel Xeon).", "r²SCAN single points in VASP, 5 runs (4 atoms): 63 to 113 s each on 32 vCPUs (AMD EPYC, Intel Xeon).", "PBEsol relaxation in VASP, 9 runs (4 atoms): 63 to 222 s each on 8 vCPUs (AMD EPYC, Intel Xeon).", "PBEsol single point and bands in VASP (4 atoms): 47 s on 16 vCPUs (AMD EPYC).", "PBEsol single point and bands with spin–orbit coupling in VASP (4 atoms): 138 s on 32 vCPUs (AMD EPYC).", "PBEsol elastic band in VASP (4 atoms): 227 s on 32 vCPUs (Intel Xeon).", "PBEsol Berry phases in VASP (4 atoms): 117 s on 16 vCPUs (AMD EPYC).", "PBEsol single points in VASP, 11 runs (4 atoms): 36 to 130 s each on 16 vCPUs (AMD EPYC, Intel Xeon).", "PBEsol single points in VASP (4 atoms): 68 s on 8 vCPUs (AMD EPYC).", "LDA relaxation in VASP, 9 runs (4 atoms): 49 to 248 s each on 8 vCPUs (AMD EPYC, Intel Xeon).", "LDA single point and bands in VASP (4 atoms): 46 s on 16 vCPUs (Intel Xeon).", "LDA elastic band in VASP (4 atoms): 261 s on 32 vCPUs (AMD EPYC).", "LDA Berry phases in VASP (4 atoms): 162 s on 16 vCPUs (AMD EPYC).", "LDA single points in VASP, 11 runs (4 atoms): 39 to 147 s each on 16 vCPUs (AMD EPYC, Intel Xeon).", "LDA single points in VASP (4 atoms): 61 s on 8 vCPUs (AMD EPYC).", "HSE06 single point in VASP, 3 runs (4 atoms): 286 to 411 s each on 32 vCPUs (AMD EPYC, Intel Xeon).", "r²SCAN+rVV10 single points with spin in VASP, 2 runs (4 atoms): 359 to 418 s each on 8 vCPUs (AMD EPYC, Intel Xeon).", "HSE06 Berry phases in VASP (4 atoms): 285 s on 16 vCPUs (Intel Xeon).", "a search for other forms with the learned potential PET-MAD (16 atoms): 54 s on 16 vCPUs (AMD EPYC).", "r²SCAN+rVV10 relaxation in VASP (16 atoms): 874 s on 32 vCPUs (AMD EPYC)."]}